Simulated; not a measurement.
{"material": "amorphous Ti₀.₇Sn₀.₃O₂ on 4H-SiC", "family": "amorphous insulators on GaN and silicon carbide", "design": {"channel": "4H-SiC", "host": "Ti", "guest": "Sn", "share": 0.3, "nitrogen": 0}, "what": "one periodic stack of amorphous Ti₀.₇Sn₀.₃O₂ and 4H-SiC(0001), with two interfaces", "formula": "Sn10Ti23C120H24O78Si120", "method": "Quenched from the melt with the learned potential PET-MAD, and partly relaxed in r²SCAN with the channel's inner planes held. The barriers use this stack's line-up, HSE06 edges for the channel, and dielectric-dependent PBE0 edges for the vibrating glass. The channel is two mirrored halves, whose backs are capped with hydrogen and face each other across a gap.", "check_against_measurements": {"summary": "Barriers for holes were compared with 18 photoemission values from three groups, mostly of simple oxides on GaN. A change of insulator within one group's values was 0.63 eV off, against 1.03 eV for predicting no change, but among the metal oxides alone it was hardly better than predicting no change. Barriers for electrons failed the same check (1.6 eV off, no better than no change), and oxynitrides, the interface's own dipole and the other properties are unchecked.", "properties": {"barrier for holes": {"bar": "missed, with an error in a change of 0.63 eV, where 0.5 was allowed and predicting no change gives 1.03", "least_change_taken_as_resolved": "0.65 eV"}}, "failed": {"barrier for electrons": "an error in a change of 1.63 eV, against a bar of 0.50 and 1.60 for predicting no change"}}, "known_limit": "Against 12 measured cases on GaN and SiC, ten of this method's conduction edges were within about 0.8 eV, as often high as low. MgO's was about 3 eV too low, and that of an oxide of Al and Ti 1.5 eV too high. So a change in the barrier for electrons between insulators was no better than predicting none.", "caveats": ["By our own rule, a cell is partly crystallised if its cations' strongest Bragg peak is over half a perfect crystal's. Glassy ones have 0.15 to 0.4 of it, and some lie between.", "The hybrid's gaps of these glasses can miss those of real films by about 2 eV either way. Silica's is 9.9 eV against a measured 8.9 (Afanas'ev and Stesmans, 2000), and MgO's barriers on GaN are 2.3 eV for holes and 0.1 for electrons, against a measured 1.2 and 2.8 (Supardan and colleagues, 2019)."], "quench_ps": 14.1, "partly_crystallised": false, "strongest_bragg_peak_of_the_cations": 0.253, "barriers_ev": {"electrons": 0.215, "holes": 1.424}, "r2scan_gap_at_one_k_point_ev": 0.009, "largest_force_left_ev_angstrom": 0.408, "structure_from_learned_potential": {"lattice_angstrom": [[9.228, 5.328, 0.0], [-9.228, 5.328, 0.0], [0.0, 0.0, 45.322]], "sites_fractional": [["Si", 0.0014, 0.507, 0.6054], ["Si", 0.1647, 0.8363, 0.6047], ["Si", 0.9986, 0.0005, 0.6051], ["Si", 0.1646, 0.3366, 0.6049], ["Si", 0.3297, 0.67, 0.6048], ["Si", 0.331, 0.1712, 0.6068], ["Si", 0.4969, 0.5051, 0.6047], ["Si", 0.6633, 0.8343, 0.6061], ["Si", 0.5029, 0.0091, 0.6065], ["Si", 0.6666, 0.3386, 0.6033], ["Si", 0.8314, 0.6717, 0.6051], ["Si", 0.8322, 0.1723, 0.605], ["C", 0.1663, 0.6712, 0.5899], ["C", 0.3336, 0.0052, 0.5921], ["C", 0.1654, 0.1694, 0.5911], ["C", 0.3312, 0.5035, 0.5903], ["C", 0.4982, 0.8384, 0.5918], ["C", 0.4975, 0.337, 0.5912], ["C", 0.6644, 0.669, 0.5904], ["C", 0.8313, 0.0031, 0.5917], ["C", 0.6666, 0.1711, 0.5898], ["C", 0.8338, 0.5052, 0.5908], ["C", 0.9986, 0.8349, 0.5901], ["C", 0.9989, 0.3377, 0.591], ["Si", 0.1666, 0.6673, 0.5492], ["Si", 0.3335, 0.0011, 0.5501], ["Si", 0.1666, 0.1669, 0.5497], ["Si", 0.333, 0.5007, 0.5493], ["Si", 0.4997, 0.8345, 0.55], ["Si", 0.4991, 0.3337, 0.5496], ["Si", 0.6662, 0.6671, 0.5494], ["Si", 0.8328, 0.0004, 0.5499], ["Si", 0.6665, 0.1669, 0.5491], ["Si", 0.8338, 0.5012, 0.5494], ["Si", 0.9996, 0.8333, 0.5492], ["Si", 0.9997, 0.3341, 0.5495], ["C", 0.1667, 0.5, 0.5353], ["C", 0.3333, 0.8333, 0.5353], ["C", 0.1667, 1.0, 0.5353], ["C", 0.3333, 0.3333, 0.5353], ["C", 0.5, 0.6667, 0.5353], ["C", 0.5, 0.1667, 0.5353], ["C", 0.6667, 0.5, 0.5353], ["C", 0.8333, 0.8333, 0.5353], ["C", 0.6667, 1.0, 0.5353], ["C", 0.8333, 0.3333, 0.5353], ["C", 0.0, 0.6667, 0.5353], ["C", 0.0, 0.1667, 0.5353], ["Si", 0.1667, 0.5, 0.4935], ["Si", 0.3333, 0.8333, 0.4935], ["Si", 0.1667, 1.0, 0.4935], ["Si", 0.3333, 0.3333, 0.4935], ["Si", 0.5, 0.6667, 0.4935], ["Si", 0.5, 0.1667, 0.4935], ["Si", 0.6667, 0.5, 0.4935], ["Si", 0.8333, 0.8333, 0.4935], ["Si", 0.6667, 1.0, 0.4935], ["Si", 0.8333, 0.3333, 0.4935], ["Si", 0.0, 0.6667, 0.4935], ["Si", 0.0, 0.1667, 0.4935], ["C", 0.1667, 0.6667, 0.4796], ["C", 0.3333, 0.0, 0.4796], ["C", 0.1667, 0.1667, 0.4796], ["C", 0.3333, 0.5, 0.4796], ["C", 0.5, 0.8333, 0.4796], ["C", 0.5, 0.3333, 0.4796], ["C", 0.6667, 0.6667, 0.4796], ["C", 0.8333, 0.0, 0.4796], ["C", 0.6667, 0.1667, 0.4796], ["C", 0.8333, 0.5, 0.4796], ["C", 0.0, 0.8333, 0.4796], ["C", 0.0, 0.3333, 0.4796], ["Si", 0.1667, 0.6667, 0.438], ["Si", 0.3333, 0.0, 0.438], ["Si", 0.1667, 0.1667, 0.438], ["Si", 0.3333, 0.5, 0.438], ["Si", 0.5, 0.8333, 0.438], ["Si", 0.5, 0.3333, 0.438], ["Si", 0.6667, 0.6667, 0.438], ["Si", 0.8333, 0.0, 0.438], ["Si", 0.6667, 0.1667, 0.438], ["Si", 0.8333, 0.5, 0.438], ["Si", 0.0, 0.8333, 0.438], ["Si", 0.0, 0.3333, 0.438], ["C", 1.0, 0.5, 0.4242], ["C", 0.1667, 0.8333, 0.4242], ["C", 0.0, 0.0, 0.4242], ["C", 0.1667, 0.3333, 0.4242], ["C", 0.3333, 0.6667, 0.4242], ["C", 0.3333, 0.1667, 0.4242], ["C", 0.5, 0.5, 0.4242], ["C", 0.6667, 0.8333, 0.4242], ["C", 0.5, 1.0, 0.4242], ["C", 0.6667, 0.3333, 0.4242], ["C", 0.8333, 0.6667, 0.4242], ["C", 0.8333, 0.1667, 0.4242], ["Si", 1.0, 0.5, 0.3824], ["Si", 0.1667, 0.8333, 0.3824], ["Si", 0.0, 0.0, 0.3824], ["Si", 0.1667, 0.3333, 0.3824], ["Si", 0.3333, 0.6667, 0.3824], ["Si", 0.3333, 0.1667, 0.3824], ["Si", 0.5, 0.5, 0.3824], ["Si", 0.6667, 0.8333, 0.3824], ["Si", 0.5, 1.0, 0.3824], ["Si", 0.6667, 0.3333, 0.3824], ["Si", 0.8333, 0.6667, 0.3824], ["Si", 0.8333, 0.1667, 0.3824], ["C", 0.1667, 0.6667, 0.3685], ["C", 0.3333, 0.0, 0.3685], ["C", 0.1667, 0.1667, 0.3685], ["C", 0.3333, 0.5, 0.3685], ["C", 0.5, 0.8333, 0.3685], ["C", 0.5, 0.3333, 0.3685], ["C", 0.6667, 0.6667, 0.3685], ["C", 0.8333, 0.0, 0.3685], ["C", 0.6667, 0.1667, 0.3685], ["C", 0.8333, 0.5, 0.3685], ["C", 0.0, 0.8333, 0.3685], ["C", 0.0, 0.3333, 0.3685], ["H", 0.1667, 0.6667, 0.3449], ["H", 0.3333, 0.0, 0.3449], ["H", 0.1667, 0.1667, 0.3449], ["H", 0.3333, 0.5, 0.3449], ["H", 0.5, 0.8333, 0.3449], ["H", 0.5, 0.3333, 0.3449], ["H", 0.6667, 0.6667, 0.3449], ["H", 0.8333, 0.0, 0.3449], ["H", 0.6667, 0.1667, 0.3449], ["H", 0.8333, 0.5, 0.3449], ["H", 0.0, 0.8333, 0.3449], ["H", 0.0, 0.3333, 0.3449], ["Si", 0.9955, 0.4946, 0.9999], ["Si", 0.1677, 0.8347, 1.0], ["Si", 0.0001, 0.0023, 0.9992], ["Si", 0.1651, 0.331, 0.9993], ["Si", 0.33, 0.6639, 0.9969], ["Si", 0.3344, 0.1661, 0.9993], ["Si", 0.5077, 0.5017, 0.9989], ["Si", 0.6663, 0.8364, 0.9984], ["Si", 0.5018, 0.0015, 0.9996], ["Si", 0.6669, 0.3349, 0.0004], ["Si", 0.8386, 0.6687, 0.0006], ["Si", 0.8343, 0.1668, 0.0001], ["C", 0.1648, 0.6647, 0.0126], ["C", 0.3349, 0.9998, 0.0138], ["C", 0.1679, 0.1663, 0.0137], ["C", 0.3358, 0.5004, 0.0117], ["C", 0.4971, 0.8315, 0.0126], ["C", 0.4999, 0.3328, 0.014], ["C", 0.6707, 0.6713, 0.0133], ["C", 0.8329, 0.0002, 0.0138], ["C", 0.6676, 0.1675, 0.0137], ["C", 0.8329, 0.5002, 0.0148], ["C", 0.0025, 0.8365, 0.0138], ["C", 0.0003, 0.3323, 0.0146], ["Si", 0.1666, 0.6662, 0.0548], ["Si", 0.3337, 1.0, 0.0553], ["Si", 0.1669, 0.1666, 0.0552], ["Si", 0.3339, 0.5003, 0.0544], ["Si", 0.4991, 0.8326, 0.0547], ["Si", 0.4998, 0.3333, 0.0553], ["Si", 0.6674, 0.6678, 0.055], ["Si", 0.8333, 0.9999, 0.0552], ["Si", 0.6668, 0.1668, 0.0554], ["Si", 0.8332, 0.4999, 0.0558], ["Si", 0.0004, 0.8342, 0.0554], ["Si", 1.0, 0.333, 0.0556], ["C", 0.1667, 0.5, 0.0693], ["C", 0.3333, 0.8333, 0.0693], ["C", 0.1667, 1.0, 0.0693], ["C", 0.3333, 0.3333, 0.0693], ["C", 0.5, 0.6667, 0.0693], ["C", 0.5, 0.1667, 0.0693], ["C", 0.6667, 0.5, 0.0693], ["C", 0.8333, 0.8333, 0.0693], ["C", 0.6667, 1.0, 0.0693], ["C", 0.8333, 0.3333, 0.0693], ["C", 0.0, 0.6667, 0.0693], ["C", 0.0, 0.1667, 0.0693], ["Si", 0.1667, 0.5, 0.1111], ["Si", 0.3333, 0.8333, 0.1111], ["Si", 0.1667, 1.0, 0.1111], ["Si", 0.3333, 0.3333, 0.1111], ["Si", 0.5, 0.6667, 0.1111], ["Si", 0.5, 0.1667, 0.1111], ["Si", 0.6667, 0.5, 0.1111], ["Si", 0.8333, 0.8333, 0.1111], ["Si", 0.6667, 1.0, 0.1111], ["Si", 0.8333, 0.3333, 0.1111], ["Si", 0.0, 0.6667, 0.1111], ["Si", 0.0, 0.1667, 0.1111], ["C", 0.1667, 0.6667, 0.125], ["C", 0.3333, 0.0, 0.125], ["C", 0.1667, 0.1667, 0.125], ["C", 0.3333, 0.5, 0.125], ["C", 0.5, 0.8333, 0.125], ["C", 0.5, 0.3333, 0.125], ["C", 0.6667, 0.6667, 0.125], ["C", 0.8333, 0.0, 0.125], ["C", 0.6667, 0.1667, 0.125], ["C", 0.8333, 0.5, 0.125], ["C", 0.0, 0.8333, 0.125], ["C", 0.0, 0.3333, 0.125], ["Si", 0.1667, 0.6667, 0.1667], ["Si", 0.3333, 0.0, 0.1667], ["Si", 0.1667, 0.1667, 0.1667], ["Si", 0.3333, 0.5, 0.1667], ["Si", 0.5, 0.8333, 0.1667], ["Si", 0.5, 0.3333, 0.1667], ["Si", 0.6667, 0.6667, 0.1667], ["Si", 0.8333, 0.0, 0.1667], ["Si", 0.6667, 0.1667, 0.1667], ["Si", 0.8333, 0.5, 0.1667], ["Si", 0.0, 0.8333, 0.1667], ["Si", 0.0, 0.3333, 0.1667], ["C", 1.0, 0.5, 0.1804], ["C", 0.1667, 0.8333, 0.1804], ["C", 0.0, 0.0, 0.1804], ["C", 0.1667, 0.3333, 0.1804], ["C", 0.3333, 0.6667, 0.1804], ["C", 0.3333, 0.1667, 0.1804], ["C", 0.5, 0.5, 0.1804], ["C", 0.6667, 0.8333, 0.1804], ["C", 0.5, 1.0, 0.1804], ["C", 0.6667, 0.3333, 0.1804], ["C", 0.8333, 0.6667, 0.1804], ["C", 0.8333, 0.1667, 0.1804], ["Si", 1.0, 0.5, 0.2222], ["Si", 0.1667, 0.8333, 0.2222], ["Si", 0.0, 0.0, 0.2222], ["Si", 0.1667, 0.3333, 0.2222], ["Si", 0.3333, 0.6667, 0.2222], ["Si", 0.3333, 0.1667, 0.2222], ["Si", 0.5, 0.5, 0.2222], ["Si", 0.6667, 0.8333, 0.2222], ["Si", 0.5, 1.0, 0.2222], ["Si", 0.6667, 0.3333, 0.2222], ["Si", 0.8333, 0.6667, 0.2222], ["Si", 0.8333, 0.1667, 0.2222], ["C", 0.1667, 0.6667, 0.2361], ["C", 0.3333, 0.0, 0.2361], ["C", 0.1667, 0.1667, 0.2361], ["C", 0.3333, 0.5, 0.2361], ["C", 0.5, 0.8333, 0.2361], ["C", 0.5, 0.3333, 0.2361], ["C", 0.6667, 0.6667, 0.2361], ["C", 0.8333, 0.0, 0.2361], ["C", 0.6667, 0.1667, 0.2361], ["C", 0.8333, 0.5, 0.2361], ["C", 0.0, 0.8333, 0.2361], ["C", 0.0, 0.3333, 0.2361], ["H", 0.1667, 0.6667, 0.2597], ["H", 0.3333, 0.0, 0.2597], ["H", 0.1667, 0.1667, 0.2597], ["H", 0.3333, 0.5, 0.2597], ["H", 0.5, 0.8333, 0.2597], ["H", 0.5, 0.3333, 0.2597], ["H", 0.6667, 0.6667, 0.2597], ["H", 0.8333, 0.0, 0.2597], ["H", 0.6667, 0.1667, 0.2597], ["H", 0.8333, 0.5, 0.2597], ["H", 0.0, 0.8333, 0.2597], ["H", 0.0, 0.3333, 0.2597], ["Ti", 0.9302, 0.5039, 0.8423], ["Ti", 0.2638, 0.6689, 0.9217], ["O", 0.6709, 0.3393, 0.6391], ["O", 0.7765, 0.4127, 0.8145], ["O", 0.3144, 0.6557, 0.9607], ["O", 0.1169, 0.3121, 0.7997], ["O", 0.1288, 0.1815, 0.9102], ["O", 0.3119, 0.661, 0.6406], ["O", 0.6608, 0.8439, 0.9627], ["O", 0.3044, 0.5508, 0.7492], ["O", 0.6379, 0.4993, 0.6924], ["Ti", 0.2043, 0.1055, 0.8859], ["O", 0.6128, 0.6606, 0.7414], ["Ti", 0.6352, 0.3686, 0.7159], ["O", 0.974, 0.3151, 0.9158], ["O", 0.2131, 0.1078, 0.7498], ["Ti", 0.8563, 0.1792, 0.8859], ["O", 0.9446, 0.6679, 0.8541], ["O", 0.5871, 0.7743, 0.9025], ["O", 0.7452, 0.3029, 0.6966], ["O", 0.5459, 0.5077, 0.9642], ["O", 0.5929, 0.5237, 0.8559], ["Ti", 0.6842, 0.1926, 0.833], ["O", 0.4646, 0.1802, 0.6993], ["O", 0.9091, 0.839, 0.7461], ["O", 0.8477, 0.3452, 0.8648], ["O", 0.3067, 0.3532, 0.6951], ["Sn", 0.6565, 0.6703, 0.668], ["O", 0.1437, 0.753, 0.7436], ["O", 0.3947, 0.8686, 0.9163], ["Sn", 0.8086, 0.3668, 0.7735], ["O", 0.506, 0.0095, 0.963], ["O", 0.3951, 0.1591, 0.902], ["O", 0.8302, 0.711, 0.9132], ["O", 0.5679, 0.2444, 0.8544], ["O", 0.1654, 0.3403, 0.6403], ["O", 0.1729, 0.5554, 0.6943], ["O", 0.1427, 0.3121, 0.964], ["O", 0.2674, 0.5562, 0.8925], ["Ti", 0.1318, 0.6772, 0.6678], ["Sn", 0.2216, 0.4286, 0.8577], ["O", 0.8243, 0.6818, 0.6407], ["O", 0.46, 0.3343, 0.8027], ["Ti", 0.7681, 0.6762, 0.7612], ["O", 0.157, 0.83, 0.6404], ["Sn", 0.2954, 0.4978, 0.6676], ["O", 0.6772, 0.6495, 0.7979], ["O", 0.6502, 0.8202, 0.6412], ["O", 0.4718, 0.3729, 0.7404], ["O", 0.605, 0.2257, 0.7558], ["Ti", 0.6864, 0.2069, 0.661], ["Ti", 0.506, 0.3365, 0.8784], ["O", 0.7815, 0.8121, 0.858], ["Ti", 0.9899, 0.8644, 0.6712], ["Ti", 0.0107, 0.7684, 0.931], ["O", 0.1469, 0.9396, 0.9142], ["Ti", 0.4381, 0.5205, 0.7286], ["O", 0.1701, 0.8457, 0.9637], ["O", 0.036, 0.2382, 0.858], ["O", 0.8209, 0.2105, 0.7978], ["O", 0.9844, 0.7676, 0.7957], ["Ti", 0.4165, 0.8985, 0.7871], ["O", 0.9958, 0.0104, 0.9632], ["O", 0.0139, 0.5273, 0.6407], ["Sn", 0.3459, 0.0157, 0.9369], ["O", 0.3013, 0.7178, 0.796], ["O", 0.7769, 0.5069, 0.7477], ["O", 0.1193, 0.9924, 0.8552], ["O", 0.8234, 0.1868, 0.6408], ["O", 0.0262, 0.4795, 0.7714], ["O", 0.9997, 0.9873, 0.64], ["O", 0.3386, 0.1604, 0.9636], ["O", 0.5259, 0.0403, 0.6419], ["O", 0.0918, 0.6661, 0.9173], ["Sn", 0.9466, 0.8398, 0.8336], ["O", 0.4398, 0.8685, 0.7462], ["O", 0.1458, 0.0169, 0.6902], ["O", 0.9736, 0.4705, 0.9646], ["O", 0.3089, 0.9898, 0.7848], ["O", 0.572, 0.4852, 0.9079], ["Ti", 0.2579, 0.6988, 0.7282], ["O", 0.6771, 0.3458, 0.9642], ["Ti", 0.9527, 0.1676, 0.8185], ["Ti", 0.3057, 0.1826, 0.6832], ["O", 0.7907, 0.4443, 0.9167], ["O", 0.3615, 0.526, 0.8239], ["O", 0.3233, 0.3017, 0.8665], ["O", 0.8328, 0.166, 0.9638], ["O", 0.3137, 0.8212, 0.6949], ["Ti", 0.836, 0.3341, 0.9382], ["O", 0.3324, 0.1823, 0.6426], ["O", 0.4877, 0.5149, 0.6408], ["O", 0.8465, 0.0347, 0.9114], ["O", 0.8577, 0.6664, 0.9645], ["O", 0.0081, 0.7055, 0.6867], ["Ti", 0.6922, 0.5154, 0.9394], ["O", 0.1055, 0.5108, 0.8325], ["O", 0.8266, 0.8277, 0.6883], ["O", 0.4731, 0.6356, 0.6924], ["O", 0.7676, 0.0907, 0.8492], ["Sn", 0.1042, 0.9017, 0.763], ["Ti", 0.1814, 0.506, 0.7916], ["Ti", 0.5262, 0.5103, 0.8184], ["O", 0.9431, 0.004, 0.8095], ["Sn", 0.4062, 0.2041, 0.769], ["O", 0.6893, 0.1461, 0.9116], ["Ti", 0.6816, 0.6914, 0.887], ["Sn", 0.5165, 0.9825, 0.7065], ["O", 0.5465, 0.034, 0.8129], ["Ti", 0.0099, 0.1649, 0.9395], ["Sn", 0.6303, 0.946, 0.929]]}, "structure_after_r2scan": {"lattice_angstrom": [[9.228, 5.328, 0.0], [-9.228, 5.328, 0.0], [0.0, 0.0, 45.322]], "sites_fractional": [["Si", 0.002, 0.5052, 0.6056], ["Si", 0.1654, 0.8349, 0.6051], ["Si", 0.9999, 0.9994, 0.6056], ["Si", 0.1658, 0.3353, 0.6052], ["Si", 0.3308, 0.6683, 0.6053], ["Si", 0.3321, 0.1697, 0.6066], ["Si", 0.4976, 0.5033, 0.605], ["Si", 0.6643, 0.8329, 0.6068], ["Si", 0.5038, 0.0075, 0.6069], ["Si", 0.6673, 0.3372, 0.6039], ["Si", 0.8319, 0.6697, 0.6053], ["Si", 0.8338, 0.1709, 0.6052], ["C", 0.1663, 0.6692, 0.5903], ["C", 0.3333, 0.0024, 0.5922], ["C", 0.165, 0.1671, 0.5913], ["C", 0.3314, 0.5015, 0.5906], ["C", 0.4981, 0.8362, 0.5922], ["C", 0.4979, 0.3352, 0.5915], ["C", 0.6641, 0.6669, 0.5907], ["C", 0.8311, 0.0006, 0.5921], ["C", 0.6666, 0.1692, 0.5902], ["C", 0.8333, 0.5028, 0.591], ["C", 0.9984, 0.8327, 0.5903], ["C", 0.9992, 0.3356, 0.5911], ["Si", 0.1671, 0.6676, 0.5493], ["Si", 0.334, 0.0009, 0.5501], ["Si", 0.1669, 0.1671, 0.5497], ["Si", 0.3335, 0.5008, 0.5494], ["Si", 0.5002, 0.8345, 0.5501], ["Si", 0.4997, 0.334, 0.5497], ["Si", 0.6667, 0.6671, 0.5495], ["Si", 0.8332, 0.0004, 0.55], ["Si", 0.667, 0.1671, 0.5492], ["Si", 0.8341, 0.5011, 0.5495], ["Si", 0.0001, 0.8334, 0.5493], ["Si", 0.0002, 0.3342, 0.5496], ["C", 0.1667, 0.5, 0.5353], ["C", 0.3333, 0.8333, 0.5353], ["C", 0.1667, 1.0, 0.5353], ["C", 0.3333, 0.3333, 0.5353], ["C", 0.5, 0.6667, 0.5353], ["C", 0.5, 0.1667, 0.5353], ["C", 0.6667, 0.5, 0.5353], ["C", 0.8333, 0.8333, 0.5353], ["C", 0.6667, 1.0, 0.5353], ["C", 0.8333, 0.3333, 0.5353], ["C", 0.0, 0.6667, 0.5353], ["C", 0.0, 0.1667, 0.5353], ["Si", 0.1667, 0.5, 0.4935], ["Si", 0.3333, 0.8333, 0.4935], ["Si", 0.1667, 1.0, 0.4935], ["Si", 0.3333, 0.3333, 0.4935], ["Si", 0.5, 0.6667, 0.4935], ["Si", 0.5, 0.1667, 0.4935], ["Si", 0.6667, 0.5, 0.4935], ["Si", 0.8333, 0.8333, 0.4935], ["Si", 0.6667, 1.0, 0.4935], ["Si", 0.8333, 0.3333, 0.4935], ["Si", 0.0, 0.6667, 0.4935], ["Si", 0.0, 0.1667, 0.4935], ["C", 0.1667, 0.6667, 0.4796], ["C", 0.3333, 0.0, 0.4796], ["C", 0.1667, 0.1667, 0.4796], ["C", 0.3333, 0.5, 0.4796], ["C", 0.5, 0.8333, 0.4796], ["C", 0.5, 0.3333, 0.4796], ["C", 0.6667, 0.6667, 0.4796], ["C", 0.8333, 0.0, 0.4796], ["C", 0.6667, 0.1667, 0.4796], ["C", 0.8333, 0.5, 0.4796], ["C", 0.0, 0.8333, 0.4796], ["C", 0.0, 0.3333, 0.4796], ["Si", 0.1667, 0.6667, 0.438], ["Si", 0.3333, 0.0, 0.438], ["Si", 0.1667, 0.1667, 0.438], ["Si", 0.3333, 0.5, 0.438], ["Si", 0.5, 0.8333, 0.438], ["Si", 0.5, 0.3333, 0.438], ["Si", 0.6667, 0.6667, 0.438], ["Si", 0.8333, 0.0, 0.438], ["Si", 0.6667, 0.1667, 0.438], ["Si", 0.8333, 0.5, 0.438], ["Si", 0.0, 0.8333, 0.438], ["Si", 0.0, 0.3333, 0.438], ["C", 1.0, 0.5, 0.4242], ["C", 0.1667, 0.8333, 0.4242], ["C", 0.0, 0.0, 0.4242], ["C", 0.1667, 0.3333, 0.4242], ["C", 0.3333, 0.6667, 0.4242], ["C", 0.3333, 0.1667, 0.4242], ["C", 0.5, 0.5, 0.4242], ["C", 0.6667, 0.8333, 0.4242], ["C", 0.5, 1.0, 0.4242], ["C", 0.6667, 0.3333, 0.4242], ["C", 0.8333, 0.6667, 0.4242], ["C", 0.8333, 0.1667, 0.4242], ["Si", 1.0, 0.5, 0.3824], ["Si", 0.1667, 0.8333, 0.3824], ["Si", 0.0, 0.0, 0.3824], ["Si", 0.1667, 0.3333, 0.3824], ["Si", 0.3333, 0.6667, 0.3824], ["Si", 0.3333, 0.1667, 0.3824], ["Si", 0.5, 0.5, 0.3824], ["Si", 0.6667, 0.8333, 0.3824], ["Si", 0.5, 1.0, 0.3824], ["Si", 0.6667, 0.3333, 0.3824], ["Si", 0.8333, 0.6667, 0.3824], ["Si", 0.8333, 0.1667, 0.3824], ["C", 0.1667, 0.6667, 0.3685], ["C", 0.3333, 0.0, 0.3685], ["C", 0.1667, 0.1667, 0.3685], ["C", 0.3333, 0.5, 0.3685], ["C", 0.5, 0.8333, 0.3685], ["C", 0.5, 0.3333, 0.3685], ["C", 0.6667, 0.6667, 0.3685], ["C", 0.8333, 0.0, 0.3685], ["C", 0.6667, 0.1667, 0.3685], ["C", 0.8333, 0.5, 0.3685], ["C", 0.0, 0.8333, 0.3685], ["C", 0.0, 0.3333, 0.3685], ["H", 0.1667, 0.6667, 0.3449], ["H", 0.3333, 0.0, 0.3449], ["H", 0.1667, 0.1667, 0.3449], ["H", 0.3333, 0.5, 0.3449], ["H", 0.5, 0.8333, 0.3449], ["H", 0.5, 0.3333, 0.3449], ["H", 0.6667, 0.6667, 0.3449], ["H", 0.8333, 0.0, 0.3449], ["H", 0.6667, 0.1667, 0.3449], ["H", 0.8333, 0.5, 0.3449], ["H", 0.0, 0.8333, 0.3449], ["H", 0.0, 0.3333, 0.3449], ["Si", 0.9994, 0.4947, 0.0003], ["Si", 0.1671, 0.83, 0.9999], ["Si", 0.0002, 0.0007, 0.9999], ["Si", 0.1668, 0.3291, 0.9988], ["Si", 0.3343, 0.6632, 0.9966], ["Si", 0.3337, 0.1618, 0.9983], ["Si", 0.5089, 0.5017, 0.9987], ["Si", 0.6681, 0.8374, 0.9987], ["Si", 0.502, 0.9997, 0.9995], ["Si", 0.6697, 0.3342, 0.9994], ["Si", 0.8408, 0.6676, 0.0002], ["Si", 0.8367, 0.1671, 0.0005], ["C", 0.1674, 0.6627, 0.0129], ["C", 0.3339, 0.9964, 0.0137], ["C", 0.169, 0.1644, 0.0137], ["C", 0.3364, 0.4978, 0.0116], ["C", 0.4976, 0.8303, 0.013], ["C", 0.5002, 0.3303, 0.0128], ["C", 0.6716, 0.6699, 0.0131], ["C", 0.8334, 0.9995, 0.0143], ["C", 0.6679, 0.1664, 0.0134], ["C", 0.8338, 0.4982, 0.0147], ["C", 0.0029, 0.8343, 0.0138], ["C", 0.0024, 0.3311, 0.0147], ["Si", 0.1676, 0.6663, 0.0548], ["Si", 0.3337, 0.9997, 0.0552], ["Si", 0.1676, 0.1669, 0.0551], ["Si", 0.3342, 0.5001, 0.0543], ["Si", 0.4994, 0.8327, 0.0547], ["Si", 0.5001, 0.3329, 0.0547], ["Si", 0.6681, 0.6681, 0.0549], ["Si", 0.8336, 0.0002, 0.0554], ["Si", 0.6671, 0.167, 0.0552], ["Si", 0.8335, 0.4998, 0.0556], ["Si", 0.0008, 0.8341, 0.0554], ["Si", 0.0009, 0.3332, 0.0556], ["C", 0.1667, 0.5, 0.0693], ["C", 0.3333, 0.8333, 0.0693], ["C", 0.1667, 1.0, 0.0693], ["C", 0.3333, 0.3333, 0.0693], ["C", 0.5, 0.6667, 0.0693], ["C", 0.5, 0.1667, 0.0693], ["C", 0.6667, 0.5, 0.0693], ["C", 0.8333, 0.8333, 0.0693], ["C", 0.6667, 1.0, 0.0693], ["C", 0.8333, 0.3333, 0.0693], ["C", 0.0, 0.6667, 0.0693], ["C", 0.0, 0.1667, 0.0693], ["Si", 0.1667, 0.5, 0.1111], ["Si", 0.3333, 0.8333, 0.1111], ["Si", 0.1667, 1.0, 0.1111], ["Si", 0.3333, 0.3333, 0.1111], ["Si", 0.5, 0.6667, 0.1111], ["Si", 0.5, 0.1667, 0.1111], ["Si", 0.6667, 0.5, 0.1111], ["Si", 0.8333, 0.8333, 0.1111], ["Si", 0.6667, 1.0, 0.1111], ["Si", 0.8333, 0.3333, 0.1111], ["Si", 0.0, 0.6667, 0.1111], ["Si", 0.0, 0.1667, 0.1111], ["C", 0.1667, 0.6667, 0.125], ["C", 0.3333, 0.0, 0.125], ["C", 0.1667, 0.1667, 0.125], ["C", 0.3333, 0.5, 0.125], ["C", 0.5, 0.8333, 0.125], ["C", 0.5, 0.3333, 0.125], ["C", 0.6667, 0.6667, 0.125], ["C", 0.8333, 0.0, 0.125], ["C", 0.6667, 0.1667, 0.125], ["C", 0.8333, 0.5, 0.125], ["C", 0.0, 0.8333, 0.125], ["C", 0.0, 0.3333, 0.125], ["Si", 0.1667, 0.6667, 0.1667], ["Si", 0.3333, 0.0, 0.1667], ["Si", 0.1667, 0.1667, 0.1667], ["Si", 0.3333, 0.5, 0.1667], ["Si", 0.5, 0.8333, 0.1667], ["Si", 0.5, 0.3333, 0.1667], ["Si", 0.6667, 0.6667, 0.1667], ["Si", 0.8333, 0.0, 0.1667], ["Si", 0.6667, 0.1667, 0.1667], ["Si", 0.8333, 0.5, 0.1667], ["Si", 0.0, 0.8333, 0.1667], ["Si", 0.0, 0.3333, 0.1667], ["C", 1.0, 0.5, 0.1804], ["C", 0.1667, 0.8333, 0.1804], ["C", 0.0, 0.0, 0.1804], ["C", 0.1667, 0.3333, 0.1804], ["C", 0.3333, 0.6667, 0.1804], ["C", 0.3333, 0.1667, 0.1804], ["C", 0.5, 0.5, 0.1804], ["C", 0.6667, 0.8333, 0.1804], ["C", 0.5, 1.0, 0.1804], ["C", 0.6667, 0.3333, 0.1804], ["C", 0.8333, 0.6667, 0.1804], ["C", 0.8333, 0.1667, 0.1804], ["Si", 1.0, 0.5, 0.2222], ["Si", 0.1667, 0.8333, 0.2222], ["Si", 0.0, 0.0, 0.2222], ["Si", 0.1667, 0.3333, 0.2222], ["Si", 0.3333, 0.6667, 0.2222], ["Si", 0.3333, 0.1667, 0.2222], ["Si", 0.5, 0.5, 0.2222], ["Si", 0.6667, 0.8333, 0.2222], ["Si", 0.5, 1.0, 0.2222], ["Si", 0.6667, 0.3333, 0.2222], ["Si", 0.8333, 0.6667, 0.2222], ["Si", 0.8333, 0.1667, 0.2222], ["C", 0.1667, 0.6667, 0.2361], ["C", 0.3333, 0.0, 0.2361], ["C", 0.1667, 0.1667, 0.2361], ["C", 0.3333, 0.5, 0.2361], ["C", 0.5, 0.8333, 0.2361], ["C", 0.5, 0.3333, 0.2361], ["C", 0.6667, 0.6667, 0.2361], ["C", 0.8333, 0.0, 0.2361], ["C", 0.6667, 0.1667, 0.2361], ["C", 0.8333, 0.5, 0.2361], ["C", 0.0, 0.8333, 0.2361], ["C", 0.0, 0.3333, 0.2361], ["H", 0.1667, 0.6667, 0.2597], ["H", 0.3333, 0.0, 0.2597], ["H", 0.1667, 0.1667, 0.2597], ["H", 0.3333, 0.5, 0.2597], ["H", 0.5, 0.8333, 0.2597], ["H", 0.5, 0.3333, 0.2597], ["H", 0.6667, 0.6667, 0.2597], ["H", 0.8333, 0.0, 0.2597], ["H", 0.6667, 0.1667, 0.2597], ["H", 0.8333, 0.5, 0.2597], ["H", 0.0, 0.8333, 0.2597], ["H", 0.0, 0.3333, 0.2597], ["Ti", 0.9199, 0.4795, 0.8418], ["Ti", 0.3113, 0.6602, 0.9191], ["O", 0.6706, 0.3358, 0.64], ["O", 0.765, 0.3793, 0.8146], ["O", 0.3328, 0.6552, 0.9605], ["O", 0.1051, 0.2828, 0.8006], ["O", 0.1057, 0.1412, 0.9098], ["O", 0.3131, 0.6563, 0.6413], ["O", 0.664, 0.8512, 0.9635], ["O", 0.2985, 0.5284, 0.7488], ["O", 0.6356, 0.4948, 0.6949], ["Ti", 0.1651, 0.0511, 0.885], ["O", 0.6025, 0.6308, 0.7493], ["Ti", 0.6288, 0.3547, 0.7163], ["O", 0.9792, 0.308, 0.9159], ["O", 0.2005, 0.089, 0.7522], ["Ti", 0.8506, 0.1743, 0.8861], ["O", 0.916, 0.6361, 0.8526], ["O", 0.5482, 0.7437, 0.9081], ["O", 0.741, 0.2908, 0.6974], ["O", 0.5468, 0.5114, 0.9637], ["O", 0.5574, 0.4903, 0.8584], ["Ti", 0.6635, 0.1594, 0.8317], ["O", 0.4598, 0.1649, 0.6994], ["O", 0.9035, 0.8047, 0.7436], ["O", 0.8417, 0.3371, 0.8678], ["O", 0.3107, 0.3458, 0.6947], ["Sn", 0.6593, 0.6657, 0.6684], ["O", 0.1434, 0.7288, 0.7444], ["O", 0.4064, 0.872, 0.9155], ["Sn", 0.7978, 0.3362, 0.7732], ["O", 0.5006, 0.0038, 0.9631], ["O", 0.3607, 0.1125, 0.9001], ["O", 0.7846, 0.6835, 0.9146], ["O", 0.552, 0.2108, 0.8545], ["O", 0.1673, 0.3369, 0.6407], ["O", 0.1732, 0.5431, 0.6939], ["O", 0.1461, 0.3066, 0.9634], ["O", 0.2838, 0.5249, 0.8906], ["Ti", 0.1316, 0.6695, 0.6676], ["Sn", 0.2121, 0.3974, 0.8559], ["O", 0.8242, 0.6753, 0.6411], ["O", 0.4645, 0.3167, 0.8028], ["Ti", 0.7742, 0.6563, 0.7644], ["O", 0.1553, 0.8253, 0.6409], ["Sn", 0.3011, 0.4925, 0.6675], ["O", 0.699, 0.6402, 0.8049], ["O", 0.6504, 0.8153, 0.6419], ["O", 0.4634, 0.3485, 0.7403], ["O", 0.5948, 0.1999, 0.7558], ["Ti", 0.689, 0.2024, 0.6609], ["Ti", 0.4739, 0.2894, 0.878], ["O", 0.7457, 0.7826, 0.8603], ["Ti", 0.993, 0.8589, 0.6711], ["Ti", 0.0032, 0.7007, 0.9302], ["O", 0.1139, 0.8847, 0.9128], ["Ti", 0.4407, 0.5062, 0.7294], ["O", 0.165, 0.8256, 0.9635], ["O", 0.0177, 0.216, 0.8583], ["O", 0.8053, 0.1783, 0.7976], ["O", 0.9691, 0.7483, 0.7938], ["Ti", 0.4062, 0.8693, 0.7852], ["O", 0.9925, 0.0088, 0.9643], ["O", 0.0119, 0.5206, 0.641], ["Sn", 0.3241, 0.9871, 0.9367], ["O", 0.2923, 0.6903, 0.7955], ["O", 0.7671, 0.4825, 0.7499], ["O", 0.0701, 0.9468, 0.8545], ["O", 0.8267, 0.1837, 0.6412], ["O", 0.0147, 0.4495, 0.7719], ["O", 0.0015, 0.984, 0.6405], ["O", 0.3303, 0.1431, 0.9627], ["O", 0.5262, 0.0356, 0.6425], ["O", 0.1383, 0.6523, 0.9178], ["Sn", 0.8959, 0.7944, 0.8317], ["O", 0.4402, 0.8477, 0.745], ["O", 0.1462, 0.0097, 0.6914], ["O", 0.9847, 0.4762, 0.965], ["O", 0.3026, 0.9657, 0.7837], ["O", 0.5576, 0.4173, 0.9096], ["Ti", 0.2592, 0.6804, 0.7272], ["O", 0.6842, 0.3464, 0.963], ["Ti", 0.9367, 0.1412, 0.8186], ["Ti", 0.3054, 0.174, 0.6824], ["O", 0.8528, 0.4975, 0.9203], ["O", 0.353, 0.4974, 0.822], ["O", 0.2932, 0.2546, 0.8646], ["O", 0.8412, 0.1725, 0.9643], ["O", 0.3102, 0.8105, 0.6946], ["Ti", 0.8485, 0.3385, 0.9376], ["O", 0.3328, 0.1758, 0.6424], ["O", 0.4893, 0.5114, 0.6415], ["O", 0.8254, 0.0234, 0.9119], ["O", 0.8613, 0.6621, 0.9645], ["O", 0.0109, 0.7001, 0.6874], ["Ti", 0.6849, 0.5102, 0.939], ["O", 0.0973, 0.485, 0.8322], ["O", 0.83, 0.8224, 0.6886], ["O", 0.4773, 0.63, 0.6944], ["O", 0.7495, 0.0726, 0.8511], ["Sn", 0.0993, 0.8788, 0.7614], ["Ti", 0.1736, 0.4782, 0.7908], ["Ti", 0.5232, 0.4905, 0.8192], ["O", 0.9068, 0.9695, 0.81], ["Sn", 0.3984, 0.1821, 0.7691], ["O", 0.6965, 0.1628, 0.9146], ["Ti", 0.6452, 0.6632, 0.8885], ["Sn", 0.5117, 0.9721, 0.7047], ["O", 0.5323, 0.9992, 0.8123], ["Ti", 0.0068, 0.1559, 0.9401], ["Sn", 0.6226, 0.9464, 0.9299]]}, "definitions": "The barrier for holes is the channel's valence edge less the insulator's, and that for electrons is the insulator's conduction edge less the channel's. By our own rule, the glass's valence edge passes over one filled level for every 20 anions, which in oxides usually puts it 0.2 to 0.7 eV under the highest, and with nitrogen can put it further. Its conduction edge passes over up to as many empty levels that are spread over fewer than ten atoms.", "run_times": ["r²SCAN and HSE06 on the channel's crystal (8 atoms): 8 s on 16 vCPUs (Intel Xeon).", "melt, quench and vibrations of the glass with PET-MAD, 6 runs (108 atoms): 1,646 to 2,138 s each on 4 vCPUs (AMD EPYC).", "r²SCAN relaxation of the glass in the DFT code, 6 runs (108 atoms): 131 to 361 s each on 16 vCPUs (AMD EPYC).", "levels of the glass in the DFT code, once with HSE06 and twice with dielectric-dependent PBE0, 6 runs (108 atoms): 408 to 1,243 s each on 16 vCPUs (AMD EPYC, Intel Xeon).", "melt and quench of the insulator on the channel with PET-MAD, 10 runs (279 atoms): 674 to 2,128 s each on 16 vCPUs (AMD EPYC, Intel Xeon).", "r²SCAN relaxation of the stack in the DFT code, 10 runs (375 atoms): 202 to 1,259 s each on 16 vCPUs (AMD EPYC, Intel Xeon)."]}